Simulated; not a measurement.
{"property": "capture of carriers at a defect's level", "host": "monoclinic HfO₂", "formula": "HfO2", "space_group": "P2_1/c", "defect": "N on a site of O next to Ti on a site of Hf", "symbol": "N_O–Ti_Hf", "level": "(+1/0)", "lies_on": "site 2 of O's 2 kinds (3 Hf at a mean 2.08 Å in the crystal)", "method": "Every value is calculated by DFT, and not measured, in our plane-wave PAW DFT code. Each is under its method's name: the screened hybrid HSE06; DD-r²SCAN, which is r²SCAN with a share of 1/ε∞ = 0.22 of unscreened exact exchange; the middle-range hybrid HISS; or plain r²SCAN, whose gap is too narrow. The cell has 144 sites, on r²SCAN's lattice, with one mean-value k-point and smooth cutoffs centred on 510 eV (HSE06 and HISS) and 540 eV (DD-r²SCAN and r²SCAN). Each charge's start came from a search of many sites, shapes and spins in r²SCAN and HSE06, on an earlier build. HSE06 relaxed those starts. To find two states that a downhill path joins, one charge's structure is then given the other charge and relaxed. Each method relaxed both states at those spins, and followed each along the line through the minima, with closed shells kept unpolarised. Lower electronic states were searched for at both minima's structures, and not at the other points. The points take a looser SCF tolerance than the default, which moved a test's energy by under 0.2 meV. Where the carrier leaves its orbital on the defect, the difference of the two curves is extended as a straight line. Levels have Kumagai and Oba's correction (Phys. Rev. B 89, 195205), and count from that method's own band edges. The ions beyond the cell are added, as a second vibration that a point charge displaces, to the relaxation energies, Huang–Rhys factors, light, barriers and cross-sections. Cross-sections follow Alkauskas, Yan and Van de Walle (Phys. Rev. B 90, 075202), on each method's anharmonic curves. All take HSE06's electron–phonon coupling with the bands within 26 meV of the edge, uncorrected for the cell's charge, and a point charge's Sommerfeld factor at HSE06's harmonic mean mass. That analysis is by our own code. There is no spin–orbit coupling, dispersion term, vibrational entropy or narrowing of the gap by vibrations.", "lab_check": {"result": "This kind missed most of the marks that were set before it was compared with measurements. Only its levels passed. The figures are HSE06's, mostly for Si, Ge and GaN, and no gate oxide or silicon nitride was checked.", "levels": "Passed in HSE06 and DD-r²SCAN, and missed in the other two. 55 of 57 were found, and missed by 0.13 eV on average (10% of the gap), and by up to 0.67. DD-r²SCAN's missed by 0.13, HISS's by 0.18 and r²SCAN's by 0.28. Differences within a host missed by 0.14 eV, which is 90% of their mean size, though those over 0.2 eV had the right sign in 93% of pairs. The only three in oxides (Ga₂O₃ and ZnO) were all about 0.4 eV too shallow (34 to 71% of their depth). HSE06's gaps of GaN and AlN are 8% too narrow, and the other hybrids' 5 to 16% too wide. Oxides' gaps may be further off.", "relaxation_energies": "Missed. 20 were too large by 0.17 eV on average (53% of the measured mean), as an offset and not a factor, and the other hybrids' were larger still. In GaN about 0.07 eV of that comes from how the measured ones are defined. Changes within a host were good to 28%, and those over 0.1 eV had the right sign in 96% of pairs. Ten phonon energies were 37% too low, largely as they leave out the ions beyond the cell.", "light": "Missed. All 16 energies were too low, by 0.45 eV on average (17%; DD-r²SCAN's missed by 12% and HISS's by 11%) and by up to 1.3 in ZnO, though changes over 0.2 eV within a host all had the right sign. Ten widths in GaN were within 11% on average, but their order was unreliable.", "cross_sections": "Missed badly. 30 of 44 got a value. The 16 that release under three times their relaxation energy were off by a median factor of 10, and by up to 10⁵. The other 14 were off by a median factor of about 6,000, and by up to 10¹⁰ or more, nearly all too low, as were all 7 at attractive centres.", "barriers": "Missed. The cross-sections' own had a value for only 11, which missed by 0.02 eV on average, or as much as their size. Of the 16 classical barriers on the curves, 8 were under 0.1 eV, and the rest were 0.12 to 2.3 eV. So a high barrier or a small cross-section here doesn't show that the real capture is slow."}, "known_error": "A random sample, of 69 levels of 25 defects, was repeated in HSE06 in a cell about twice as large, at one k-point. In gaps over 2 eV the levels moved by 0.3% of the gap on average, the relaxation energies by 1.5% of their mean and the barriers by 5% of theirs. In narrower gaps those were 1.3%, 7% and 27%, the last mostly in a few cases. Cross-sections typically moved under twofold, but at worst by over 10⁵ (in Ge). By the later, fuller set of those repeats, about one in nine distances between the minima, and one in seven Huang–Rhys factors, moved by 10% or more. Searching 26 crossings in all coordinates changed their barriers by about 20% of their mean, and lowered 5 by over 0.1 eV. In a small cell, VASP's HSE06 repeated 172 sums of the two relaxation energies to 0.3% of their mean in the wider gaps, and to 0.5% in the narrower. In one more it ended in another electronic state, and was 55% higher. A barrier that rests on an extended curve is rough. Searching 61 defects again, with three times the random moves, found a lower state at 7 of their 183 stable charges (4%).", "definitions": "Q is the mass-weighted distance along the straight line from the higher charge's minimum (x = 0) to the lower's (x = 1). A charge's relaxation energy is its energy at the other's structure above its own minimum. Its phonon energy is from the cell's curvature along Q about that minimum, and its Huang–Rhys factor counts the phonons in its relaxation. A barrier on the curves is the least classical energy at which the two states meet, with the carrier at its band's edge. Tunnelling or a crossing off the line can make a real activation energy far lower, and a repulsive centre's field adds to it. Marcus's is (released − λ)²/4λ, for the mean relaxation energy λ, where the two are within twofold. A capture is inverted if it releases more than the final charge's relaxation energy. Light's energies are vertical ones, between the level and that band's edge. They're given where they lie in the gap and both charges keep the carrier on the defect, and don't show that it glows. A width is at half height, for a Gaussian. It takes one vibration along the line for all those in the cell, and so is narrower than they would give wherever soft and stiff ones both take part. A cross-section is for direct capture by many phonons alone, into one final structure, and is the coefficient over √(3kT/m), with the density-of-states mass. It leaves out capture through excited or hydrogen-like states, other vibrations, Auger capture and light, so a real one can be far larger. The carrier is taken to be in its band, though many oxides trap holes by themselves. A host's atom between the sites, with an empty site beside it, has sometimes just swung aside by about 1 Å, with its bonds whole. A small v is a vacancy.", "notes_with_values_in_HSE06_unless_they_name_another_method": ["In this host HSE06 traps a hole with no defect, about 0.11 eV from its band's edge. So a defect binds one only by as much as its level is deeper than that.", "Some of these results are doubtful; see the notes after them."], "band_gap_eV": {"HSE06": 5.72, "DD-r²SCAN": 6.58, "HISS": 6.58, "r²SCAN": 4.59}, "level_above_valence_band_eV": {"HSE06": 3.71, "DD-r²SCAN": 4.02, "HISS": 3.91, "r²SCAN": 3.25}, "distance_between_the_minima_u½Å": {"HSE06": 1.73, "DD-r²SCAN": 1.72, "HISS": 1.71, "r²SCAN": 1.67}, "longest_move_of_an_atom_Å": {"HSE06": 0.16, "DD-r²SCAN": 0.16, "HISS": 0.15, "r²SCAN": 0.15}, "part_of_each_relaxation_energy_from_ions_beyond_the_cell_eV": 0.28, "states": [{"charge": 1, "net_spin_μB": 0, "structure_in_HSE06": "One N lies 0.53 Å from a 3-fold site of O, with 1 O at 1.45 Å, 1 Ti at 2.05 Å and 2 Hf at 2.16 to 2.17 Å. One Ti lies on a 7-fold site of Hf, with 6 O at 1.93 to 2.16 Å and 1 N at 2.05 Å. Those two atoms are 2.05 Å apart. Of the host's other atoms, these have drawn apart: Hf–O from 2.14 to 3.05 Å.", "relaxation_energy_eV": {"HSE06": 0.97, "DD-r²SCAN": 1.0, "HISS": 1.05, "r²SCAN": 0.88}, "phonon_energy_meV": {"HSE06": 44, "DD-r²SCAN": 45, "HISS": 47, "r²SCAN": 42}, "Huang_Rhys_factor": {"HSE06": 19.0, "DD-r²SCAN": 19.0, "HISS": 20.0, "r²SCAN": 17.0}}, {"charge": 0, "net_spin_μB": 1, "structure_in_HSE06": "One N lies 0.65 Å from a 3-fold site of O, with 1 O at 1.47 Å, 1 Ti at 2.09 Å and 2 Hf at 2.15 to 2.16 Å. One Ti lies on a 7-fold site of Hf, with 6 O at 2.03 to 2.21 Å and 1 N at 2.09 Å. Those two atoms are 2.09 Å apart. Of the host's other atoms, these have drawn apart: Hf–O from 2.14 to 2.94 Å.", "relaxation_energy_eV": {"HSE06": 0.99, "DD-r²SCAN": 1.02, "HISS": 1.08, "r²SCAN": 0.84}, "phonon_energy_meV": {"HSE06": 45, "DD-r²SCAN": 46, "HISS": 48, "r²SCAN": 42}, "Huang_Rhys_factor": {"HSE06": 19.0, "DD-r²SCAN": 19.0, "HISS": 20.0, "r²SCAN": 17.0}}], "electron_capture": {"reaction": "N_O–Ti_Hf(+1) + e⁻ → N_O–Ti_Hf(0)", "centre": "attractive", "energy_released_eV": {"HSE06": 2.01, "DD-r²SCAN": 2.56, "HISS": 2.67, "r²SCAN": 1.34}, "barrier_rests_on_an_extended_curve_in": "HSE06, DD-r²SCAN, HISS and r²SCAN", "barrier_on_the_curves_eV": {"r²SCAN": 0.08}, "Marcus's_barrier_eV": {"HSE06": 0.27, "DD-r²SCAN": 0.6, "HISS": 0.6, "r²SCAN": 0.07}, "emitted_light_eV": {"HSE06": 1.02, "DD-r²SCAN": 1.54, "HISS": 1.59, "r²SCAN": 0.49}, "its_width_at_0_K_eV": {"HSE06": 0.55, "DD-r²SCAN": 0.56, "HISS": 0.59}, "absorbed_light_that_frees_the_carrier_eV": {"HSE06": 2.98, "DD-r²SCAN": 3.56, "HISS": 3.72, "r²SCAN": 2.21}, "doubts_on_the_cross_section": "With the coupling at N_O–Ti_Hf(+1) instead, HSE06 gives 1.2e-16 cm². An attractive centre often captures much faster through its hydrogen-like states.", "direct_multiphonon_cross_section_at_300_K_cm²": {"HSE06": 5.6e-18, "DD-r²SCAN": 1.1e-20, "HISS": 1.2e-20, "r²SCAN": 3.1e-16}, "its_range_among_the_hybrids_in_decades": 2.7, "in_HSE06": {"coupling_eV_per_u½Å": 0.0044, "coupling_taken_at": "N_O–Ti_Hf(0)", "Sommerfeld_factor_at_300_K": 10.0, "coefficient_at_300_K_cm³_per_s": 5.2e-11, "cross_section_cm²": {"150 K": 4.4e-18, "450 K": 1e-17}, "its_activation_energy_near_300_K_eV": 0.03}}, "hole_capture": {"reaction": "N_O–Ti_Hf(0) + h⁺ → N_O–Ti_Hf(+1)", "centre": "neutral", "energy_released_eV": {"HSE06": 3.71, "DD-r²SCAN": 4.02, "HISS": 3.91, "r²SCAN": 3.25}, "barrier_on_the_curves_eV": {"DD-r²SCAN": "over 2.5"}, "Marcus's_barrier_eV": {"HSE06": 1.9, "DD-r²SCAN": 2.23, "HISS": 1.9, "r²SCAN": 1.66}, "emitted_light_eV": {"HSE06": 2.74, "DD-r²SCAN": 3.02, "HISS": 2.86, "r²SCAN": 2.38}, "its_width_at_0_K_eV": {"HSE06": 0.54, "DD-r²SCAN": 0.55, "HISS": 0.57, "r²SCAN": 0.52}, "absorbed_light_that_frees_the_carrier_eV": {"HSE06": 4.7, "DD-r²SCAN": 5.04, "HISS": 4.99, "r²SCAN": 4.09}, "doubts_on_the_cross_section": "In HSE06 the capture releases over three times its relaxation energy, where one vibration gives far too little, and other routes usually take over.", "direct_multiphonon_cross_section_at_300_K_cm²": {"HSE06": "under 1e-24", "DD-r²SCAN": "under 1e-24", "HISS": "under 1e-24", "r²SCAN": "under 1e-24"}, "in_HSE06": {"coupling_eV_per_u½Å": 0.0042, "coupling_taken_at": "N_O–Ti_Hf(+1)", "Sommerfeld_factor_at_300_K": 1.0}}, "agreement_between_methods": {"the_level_lies": {"in the gap's upper half": "HSE06, DD-r²SCAN, HISS and r²SCAN"}, "the_lower_barrier_on_the_curves_is": {"the electron's": "HSE06, DD-r²SCAN, HISS and r²SCAN"}, "the_electron's_capture_is": {"inverted": "HSE06, DD-r²SCAN, HISS and r²SCAN"}, "the_hole's_capture_is": {"inverted": "HSE06, DD-r²SCAN, HISS and r²SCAN"}, "range_of_λ_among_the_hybrids_as_percent_of_its_mean": 8}, "atoms_in_HSE06": {"orbital_that_takes_the_carrier": "By Löwdin's projections at x = 0.5 and one k-point, which can make like atoms differ, it has 85% on Ti1 (mostly d), and 0% on the half of the atoms that is furthest from the defect.", "bonds_and_near_distances_that_change_most_Å_from_+1_to_0": ["Hf3–O1 2.281 → 2.136", "O2–Ti1 1.964 → 2.083", "O1–Hf2 2.956 → 3.066", "Hf4–O1 3.047 → 2.944", "O1–Ti1 1.934 → 2.027", "O2–Hf1 2.175 → 2.086"], "columns": "atom | place at x = 0, in Å from the defect's middle | move to x = 1, in Å | moments at x = 0 and 1, in μB | Bader charges likewise", "nearest_atoms": ["Ti1 | -0.50 0.52 -0.73 | -0.03 -0.01 -0.01 | 0.00 0.88 | 2.35 2.03", "N1 | 0.50 -0.52 0.73 | 0.05 -0.09 -0.07 | 0.00 -0.01 | -0.90 -0.97", "O1 | 0.63 -1.05 -0.61 | 0.12 -0.02 -0.11 | 0.00 0.02 | -0.90 -0.95", "O2 | 1.19 1.50 -0.54 | 0.07 0.04 0.04 | 0.00 0.01 | -1.31 -1.34", "O3 | -1.09 1.88 -2.13 | -0.04 0.02 -0.06 | 0.00 0.01 | -1.37 -1.40", "O4 | -1.47 1.89 0.44 | -0.07 0.08 0.01 | 0.00 0.02 | -1.37 -1.40", "O5 | -2.00 -0.67 0.20 | -0.06 -0.04 0.04 | 0.00 0.01 | -1.38 -1.40", "Hf1 | 2.05 0.84 1.35 | -0.02 -0.01 -0.03 | 0.00 0.00 | 2.73 2.72", "O6 | -1.35 -0.62 -2.35 | -0.09 -0.03 -0.04 | 0.00 0.01 | -1.39 -1.41", "O7 | 3.19 -0.71 0.20 | 0.04 -0.01 0.01 | 0.00 0.00 | -1.39 -1.39", "Hf3 | 2.53 -2.21 -1.11 | -0.01 0.01 0.01 | 0.00 0.00 | 2.77 2.77", "Hf4 | -0.07 -1.82 -3.48 | -0.01 0.02 0.03 | 0.00 0.01 | 2.75 2.75"]}, "curves_in_HSE06": {"columns": "x | Q in u½Å | the cell's energy in eV above its own minimum, of N_O–Ti_Hf(+1) | of N_O–Ti_Hf(0). Brackets mark a point that the curve leaves out, as one charge's electrons are changing their state there or before it, and a dash one that wasn't obtained.", "points": ["-1.88 | -3.24 | 2.611 | –", "-1.39 | -2.40 | 1.408 | –", "-0.92 | -1.59 | 0.606 | –", "-0.45 | -0.78 | 0.142 | (1.447)", "0.00 | 0.00 | 0.000 | 0.706", "0.25 | 0.43 | 0.043 | 0.399", "0.50 | 0.86 | 0.173 | 0.178", "0.75 | 1.30 | 0.387 | 0.045", "1.00 | 1.73 | 0.687 | 0.000", "1.44 | 2.49 | 1.424 | 0.142", "1.91 | 3.30 | 2.485 | 0.604", "2.37 | 4.11 | 3.858 | 1.406", "2.86 | 4.94 | 5.612 | 2.607"]}, "host_crystal": {"primitive_cell_Å": ["5.1136 0.0000 -0.0068", "0.0000 5.1816 0.0000", "-0.8647 0.0000 5.2237"], "supercell_matrix": [[-1, 2, -1], [1, 2, 1], [2, -1, -1]], "nearest_image_Å": 12.4, "means_over_directions_in_r²SCAN": {"optical_permittivity": 4.55, "static_permittivity": 17.6, "mean_longitudinal_optical_phonon_meV": 83}, "masses_of_one_band_and_valley_in_HSE06": {"electron": {"density_of_states": 1.6, "harmonic_mean": 1.3}, "hole": {"density_of_states": 3.1, "harmonic_mean": 2.7}}}, "notes_on_the_results": {"notes_with_values_in_HSE06_unless_they_name_another_method": ["N_O–Ti_Hf(+1) is never the lowest charge (a negative U), by at least 0.02 eV: +2 and -1 are equal at 1.92 eV from the valence band's edge, though their lowest states and its own aren't all on one kind of site.", "This N_O–Ti_Hf(0) lies 1.64 eV above the lowest that was found at that charge, and so is metastable. The level between the two charges' lowest states is at 2.08 eV from the valence band's edge.", "N_O–Ti_Hf(0) is never the lowest charge (a negative U), by at least 0.17 eV: +2 and -1 are equal at 1.92 eV from the valence band's edge, though their lowest states and its own aren't all on one kind of site."]}, "run_times": ["HSE06 relaxation and search for lower electronic states in our DFT code, 4 runs (144 atoms): 32 to 63 s each on one H100.", "HSE06 in our DFT code: both charges' relaxations, the points of both curves, and the searches for lower electronic states (144 atoms): 283 s on one H100.", "HSE06 relaxation of the perfect supercell, and band edges in the primitive cell, in our DFT code (144 atoms): 19 s on one H200.", "HSE06 electron–phonon couplings with the band edges in our DFT code (144 atoms): 191 s on one H100.", "DD-r²SCAN in our DFT code: both charges' relaxations, the points of both curves, and the searches for lower electronic states (144 atoms): 349 s on one H100.", "DD-r²SCAN relaxation of the perfect supercell, and band edges in the primitive cell, in our DFT code (144 atoms): 17 s on one H200.", "HISS in our DFT code: both charges' relaxations, the points of both curves, and the searches for lower electronic states (144 atoms): 364 s on one H100.", "HISS relaxation of the perfect supercell, and band edges in the primitive cell, in our DFT code (144 atoms): 49 s on one H200.", "r²SCAN in our DFT code: both charges' relaxations, the points of both curves, and the searches for lower electronic states (144 atoms): 1,281 s on 32 vCPUs (Intel Xeon 6975P-C).", "r²SCAN relaxation of the perfect supercell, and band edges in the primitive cell, in our DFT code (144 atoms): 20 s on 32 vCPUs (AMD EPYC)."]}